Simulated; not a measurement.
{"formula": "AgCuRuO4", "space_group": "Imma", "property": "dielectric response", "method": {"name": "PBEsol+U (U = 7 eV on Cu and 3.5 eV on Ru) perturbation theory, at 0 K", "program": "dft", "known_error": "In our tests of PBEsol on magnetic insulators, nearly all with a U, the electronic permittivity was typically 17% above the measured one (17 crystals, whose mean errors ran from 5 to 40%), and the static one typically 15% off, mostly too high, and at worst by about 43% (19, many measured at room temperature), but no tested crystal had a moment on a 4d or 5d metal."}, "notes": ["HSE06, or a U, can also open a gap in a crystal that is really a metal, and an insulator's response then doesn't apply to it.", "The remaining notes are on the crystal's structure and ground state.", "r²SCAN binds monovalent Cu in oxides too weakly against divalent Cu and the metal, by about 0.1 eV for each Cu atom in our test against measurement. So it makes Cu₂O unstable against CuO and Cu, though the real one is stable.", "Without a U, r²SCAN can turn an insulating oxide or halide with moments into a metal.", "r²SCAN can give a metal moments that are too large, or that the real one lacks, and can choose the wrong order."], "caution": "Some of these results are doubtful; see the notes after them.", "structure": {"cell": {"a": 5.613, "b": 6.009, "c": 10.046}, "sites": [["Ag", "4e", 0, 0.25, 0.6692], ["Cu", "4c", 0.25, 0.25, 0.25], ["Ru", "4a", 0, 0, 0], ["O", "8h", 0, 0.0437, 0.1957], ["O", "8i", 0.2256, 0.25, 0.9908]], "relaxed_in": "r²SCAN", "starting_structure": "a calculated one from the Alexandria database"}, "values": {"static_permittivity": null, "electronic_permittivity": null, "ionic_permittivity": null, "refractive_index": null, "principal_refractive_indices": null, "birefringence": null, "reflectance_below_the_gap": null, "electronic_polarisability_Å3_per_formula_unit": null, "static_permittivity_tensor": null, "electronic_permittivity_tensor": null, "born_charges_e": null, "infrared_active_frequencies_cm-1": null, "permittivity_that_each_adds": null, "other_optical_frequencies_cm-1": null, "highest_polar_longitudinal_frequency_cm-1": null}, "ground_state": {"method": "r²SCAN", "program": "dft", "energy_above_hull_meV_per_atom": 33, "magnetic_order": "ferrimagnetic"}, "notes_on_the_results": {"notes": ["No permittivity is given. In r²SCAN the gap is under 0.3 eV, so the crystal was relaxed again in PBEsol+U, with a U of 7 eV on Cu and 3.5 eV on Ru. These results are for that crystal, and the structure that is given is the one from which it began. The new cell is 0.8% smaller. In PBEsol+U the crystal has no gap, so it screens a steady field completely.", "The crystal has no gap in r²SCAN, and a separate run found one of 0.63 eV in HSE06.", "The remaining notes are on the crystal's structure and ground state.", "The ground state leaves out spin–orbit coupling, which is strong on Ru, and can change or remove the moments, and with them the order and any gap."]}, "run_times": {"this_property": ["PBEsol+U single point, 12 runs (14 atoms, spin-polarised): from 5 s (32 k-points, light settings) to 14 s (72 k-points) on 4 vCPUs, summing to 2.1 min.", "PBEsol+U single point (14 atoms, 576 k-points, spin-polarised): 26 s on 16 vCPUs (Intel Xeon).", "PBEsol+U search for the lowest filling of the orbitals, 2 runs (14 atoms, 16 k-points, spin-polarised, light settings): 4 to 10 s each on 4 vCPUs.", "PBEsol+U relaxation (14 atoms, 240 k-points, spin-polarised, 5 steps): 40 s on 16 vCPUs (Intel Xeon).", "PBEsol+U single point with band energies, 5 runs (14 atoms, 576 k-points, spin-polarised): from 12 s (bands at 26 k-points) to 31 s (bands at 231 k-points) on 16 vCPUs, summing to 1.8 min.", "Together these used 56 vCPU-minutes."]}}